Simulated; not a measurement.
{"formula": "ScHO", "space_group": "F-43m", "property": "band gap", "method": {"name": "HSE06, without phonons or spin–orbit coupling, but for the values that name the coupling", "program": "dft", "known_error": "In our tests on crystals other than halides to which it gave 4 to 6 eV, HSE06 missed 14 measured band gaps by 0.4 eV on average, nearly always too narrow, and 28 edges of absorption by as much, either way."}, "notes": ["HSE06's band edges were sought on its k-mesh, at points where the ground state's bands lie at or near their edges, and where its own levels pointed to a narrower gap. So a place that symmetry doesn't fix is usually taken from those bands, and is only rough.", "Coordinates of k are in the reciprocal axes of the conventional cell."], "structure": {"cell": {"a": 4.893}, "sites": [["Sc", "4a", 0, 0, 0], ["O", "4c", 0.25, 0.25, 0.25], ["H", "4d", 0.75, 0.75, 0.75]], "relaxed_in": "r²SCAN", "starting_structure": "a calculated one from the Alexandria database"}, "values": {"band_gap_eV": 4.32, "gap_type": "indirect", "valence_top_at": "near k = (0.39, 0.39, 0.39)", "conduction_bottom_at": "near k = (0.47, 0, 0)", "least_direct_gap_eV": 4.99, "least_direct_gap_at": "near k = (0.46, 0.32, 0.03)", "band_gap_with_spin_orbit_eV": 4.32}, "ground_state": {"method": "r²SCAN", "program": "dft", "energy_above_hull_meV_per_atom": 25, "band_gap_eV": 3.36, "magnetic_order": "none"}, "notes_on_the_results": {"notes": ["Spin–orbit coupling doesn't change the gap in r²SCAN on this structure, and so is taken not to change HSE06's."]}, "run_times": {"this_property": ["HSE06 single point with band energies (3 atoms, 6×6×6 k-mesh, bands at 5 k-points): 4 s on 16 vCPUs (AMD EPYC).", "r²SCAN+SOC single point with band energies (3 atoms, 7×7×7 k-mesh, with a search for the band edges over many further k-points): 9 s on 4 vCPUs (Intel Xeon).", "Together these used 1.7 vCPU-minutes.", "Of these, the runs added for a study of the band edges with spin–orbit coupling (methods run: r²SCAN+SOC) used 36 vCPU-seconds.", "A calculation may also rest on runs that weren't added for it."]}}